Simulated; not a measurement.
{"formula": "Hf4SnC3", "space_group": "P6_3/mmc", "property": "electric field gradients and quadrupole couplings", "method": {"name": "r²SCAN", "program": "dft", "known_error": "In our tests on 74 crystals, 83 quadrupole couplings of various elements lay typically 10% from the measured ones, and within 25% four times in five, though small ones can be far off."}, "notes": ["The gradients are for atoms at rest. Vzz is the tensor's principal value of largest size. A coupling is the size of eQVzz/h, for the isotope's tabulated quadrupole moment Q (Stone, IAEA, INDC(NDS)-0833, 2021). A site's number counts its element's sites in the structure's order.", "Spin–orbit coupling is left out, which can move the gradients at and beside Hf and Sn. In our tests it moved some heavy elements' by next to nothing, and Bi's in Bi₂Se₃ by over half."], "caution": "Some of these results are doubtful; see the notes after them.", "structure": {"cell": {"a": 3.318, "c": 25.023}, "sites": [["Hf", "4e", 0, 0, 0.154], ["Hf", "4f", "1/3", "2/3", 0.0512], ["Sn", "2c", "1/3", "2/3", 0.25], ["C", "2a", 0, 0, 0], ["C", "4f", "1/3", "2/3", 0.6086]], "relaxed_in": "r²SCAN", "starting_structure": "a calculated one from the Open Quantum Materials Database"}, "values": {"sites": {"Hf1": {"Vzz_1e21_V_per_m2": 13.1, "asymmetry": 0.0, "Vzz_axis": "along c", "isotope": "177Hf", "quadrupole_coupling_size_MHz": 1069, "highest_NQR_line_MHz": 229}, "Hf2": {"Vzz_1e21_V_per_m2": 0.76, "asymmetry": 0.0, "Vzz_axis": "along c", "isotope": "177Hf", "quadrupole_coupling_size_MHz": 61.6, "highest_NQR_line_MHz": 13.2}, "Sn": {"Vzz_1e21_V_per_m2": -28.1, "asymmetry": 0.0}, "C1": {"Vzz_1e21_V_per_m2": 0.57, "asymmetry": 0.0}, "C2": {"Vzz_1e21_V_per_m2": 0.47, "asymmetry": 0.0}}}, "ground_state": {"method": "r²SCAN", "program": "dft", "energy_above_hull_meV_per_atom": 0, "magnetic_order": "none"}, "notes_on_the_results": {"notes": ["At Sn, C1 and C2, a coarser mesh of k-points may change the gradient by up to a quarter, or by 0.04 × 10²¹ V/m² where it is small."]}, "run_times": {"this_property": ["r²SCAN single point with electric field gradients (16 atoms, 1,083 k-points): 15 s on 16 vCPUs (AMD EPYC).", "r²SCAN single point with electric field gradients (16 atoms, 450 k-points): 60 s on 4 vCPUs (Intel Xeon).", "Together these used 8.0 vCPU-minutes."]}}